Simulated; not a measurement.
{"formula": "VFe6Si", "space_group": "P4/mmm", "property": "orbital make-up of the electronic states", "method": {"name": "r²SCAN, with Löwdin's projections of the states", "program": "our DFT code", "known_error": "In our tests on 61 crystals, our DFT code and VASP agreed within 0.05 eV on a centre and 1 point on a share nine times in ten, but another choice of orbitals often changes a share by 10 to 60% of itself, and typically moves a centre by 0.1 eV, or by 0.3 for an early metal's d and 0.7 for a metal's p."}, "notes": ["Our DFT code projects the states on free atoms' orbitals, made orthogonal by Löwdin's method, and our own script averages over energy, so counts and shares are approximate.", "A shell's centre is the mean energy of the middle 80% of its filled states, over all its element's atoms, and its marks are the means around their 10% and 90% points. Its count includes its share of the bonds, so a formally empty shell has one too.", "Energies are from the Fermi level, and states are counted down to −12 eV, or −17 for V 3d and Si 3p. A shell may have gaps between its marks, so its centre is a mean and needn't be a level. Weight in a distant band can pull a mark far out, and the centre too.", "Densities of states are of both spins, and are converged to about 5%, except beside narrow peaks and in dips. Those at the Fermi level are averaged over about 0.1 eV, so beside a steep edge they take in its tail.", "The rest of the states lies in shells that aren't named, such as most elements' outer s, or in no orbital, as between the atoms. Most metals' empty p shells aren't projected on, so their neighbours' counts and shares take in part of that weight.", "The remaining notes are on the crystal's structure and ground state.", "r²SCAN puts the magnetic metals Cr, Fe and Co too low in energy beside many of their compounds, so one that has been made can seem unstable, most of all where that element is among its competing phases.", "r²SCAN can give a metal moments that are too large, or that the real one lacks, and can choose the wrong order."], "values": {"filled_shells": {"V 3d": {"electrons_per_atom": 3.9, "centre_eV": -2.69, "lower_mark_eV": -4.5, "upper_mark_eV": -0.9}, "Fe 3d": {"electrons_per_atom": 6.8, "centre_eV": -2.64, "lower_mark_eV": -4.7, "upper_mark_eV": -1.0}, "Si 3p": {"electrons_per_atom": 3.3, "centre_eV": -4.58, "lower_mark_eV": -6.8, "upper_mark_eV": -1.4}}, "states_at_the_fermi_level_per_eV_per_atom": 0.72, "mean_states_per_eV_per_atom_in_ranges_from_the_fermi_level": {"−1.5 to 0 eV": 0.89, "−0.3 to 0 eV": 0.66, "0 to 0.3 eV": 0.63, "0 to 1.5 eV": 0.73}, "shares_at_the_fermi_level_percent": {"Fe 3d": 78, "V 3d": 6, "Si 3p": 3, "the rest": 12}, "states_at_the_fermi_level_per_eV_per_atom_of_its_element": {"V 3d": 0.35, "Fe 3d": 0.75, "Si 3p": 0.19}}, "structure": {"cell": {"a": 4.012, "c": 5.752}, "sites": [["V", "1a", 0, 0, 0], ["Fe", "1b", 0, 0, 0.5], ["Fe", "1c", 0.5, 0.5, 0], ["Fe", "4i", 0, 0.5, 0.2508], ["Si", "1d", 0.5, 0.5, 0.5]], "relaxed_in": "r²SCAN", "starting_structure": "a calculated one from the Open Quantum Materials Database"}, "ground_state": {"method": "r²SCAN", "program": "our DFT code", "energy_above_hull_meV_per_atom": 39, "magnetic_order": "ferrimagnetic"}, "notes_on_the_results": {"notes": ["Within 1.5 eV of the Fermi level the density of states, per eV and atom and averaged over about 0.1 eV, is highest (2.13) at the lower end of that range. Within 1.5 eV of the Fermi level it is lowest (0.34) at −0.50 eV."]}, "run_times": {"this_property": ["Our DFT code, r²SCAN single point with density of states (8 atoms, 486 k-points, 3,072-point k-mesh for the density of states, spin-polarised): 31 s on 16 vCPUs (AMD EPYC)."]}}